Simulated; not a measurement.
{"formula": "La3Au9In2", "space_group": "Immm", "property": "plasma frequency and Fermi velocity", "method": {"name": "r²SCAN", "program": "The DFT code and BoltzTraP2 26.3.1", "known_error": "In our tests on 28 metals, its plasma frequencies missed the measured ones by 13% in the median and were mostly too high, most of all in the magnets Fe and FeSn, at 1.7 and 2.6 times the measured."}, "notes": ["BoltzTraP2 interpolated the bands from 5940 irreducible k-points. The sums over the Fermi surface are at 300 K, without spin–orbit coupling. The plasma frequency is Drude's, unscreened. All electrons are taken to have one mean free path λ, which isn't calculated. Correlations that make electrons heavier are left out."], "values": {"plasma_frequency_eV": 3.59, "rms_fermi_velocity_1e5_m_per_s": 5.03, "resistivity_times_mean_free_path_1e-16_ohm_m2": 20.9, "lowest_plasma_frequency_eV": 3.35, "highest_plasma_frequency_eV": 3.98, "resistivity_times_mean_free_path_along_best_axis_1e-16_ohm_m2": 17.2, "resistivity_times_mean_free_path_along_worst_axis_1e-16_ohm_m2": 25.1}, "structure": {"cell": {"a": 4.675, "b": 9.614, "c": 14.008}, "sites": [["La", "2a", 0, 0, 0], ["La", "4i", 0, 0, 0.2848], ["Au", "2d", 0.5, 0, 0.5], ["Au", "8l", 0, 0.2929, 0.1404], ["Au", "8l", 0, 0.3592, 0.3441], ["In", "4h", 0, 0.1811, 0.5]], "relaxed_in": "r²SCAN", "starting_structure": "a calculated one from the Alexandria database"}, "ground_state": {"method": "r²SCAN", "program": "dft", "energy_above_hull_meV_per_atom": 42, "magnetic_order": "none"}, "notes_on_the_results": {"notes": ["The plasma frequency is 3.98 eV along a, 3.41 along b and 3.35 along c, with a root mean square of 3.59. On their own k-mesh, these sums have 0.44 states per eV and atom at the Fermi level.", "The resistivity times λ is 17.2 × 10⁻¹⁶ Ω m² along a, 21.9 along b and 25.1 along c, with a harmonic mean of 20.9."]}, "run_times": {"this_property": ["r²SCAN single point with band energies, 21 runs (14 atoms, 135 k-points): from 13 s (bands at 54 k-points) to 72 s (bands at 743 k-points) on 16 vCPUs, summing to 18 min.", "BoltzTraP2, band interpolation and Boltzmann transport, 5 runs (14 atoms, 8 bands): from 2 s (54 irreducible k-points) to 21 s (2,022 irreducible k-points) on 4 vCPUs (AMD EPYC), summing to 39 s.", "BoltzTraP2, band interpolation and Boltzmann transport (14 atoms, 8 bands, 5,940 irreducible k-points): 2.3 min on 32 vCPUs (AMD EPYC).", "Together these used 6.1 vCPU-hours."]}}